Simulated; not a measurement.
{"formula": "SnReO4Cl", "space_group": "Pmn2_1", "property": "Mössbauer parameters", "of": {"nucleus": "119Sn"}, "method": {"name": "r²SCAN+rVV10", "program": "dft", "known_error": "In our tests its isomer shifts missed 27 measured ones by 0.12 mm/s on average, and its splittings were typically a quarter off, and too large for tin(II)."}, "notes": ["The parameters are for atoms at rest. Velocities are for the γ ray of 23.87 keV. The splitting has the sign of eQVzz, for the excited level's tabulated quadrupole moment Q of −132 mb (Stone, IAEA, INDC(NDS)-0833, 2021).", "The isomer shift is against CaSnO₃ or SnO₂, from the density at the nucleus by a straight line that is fitted to the measured shifts of 27 sites. How well it ranks similar crystals hasn't been tested.", "Spin–orbit coupling is left out, which can move the gradients at and beside Sn and Re. In our tests it moved some heavy elements' by next to nothing, and Bi's in Bi₂Se₃ by over half.", "The remaining notes are on the crystal's structure and ground state.", "The gap in r²SCAN+rVV10 is typically 20 to 30% too narrow, by our tests."], "values": {"sites": {"Sn": {"isomer_shift_mm_per_s": 3.92, "quadrupole_splitting_mm_per_s": 1.12, "Vzz_1e21_V_per_m2": -13.2, "asymmetry": 0.4, "Vzz_axis": "at 57° to its shortest bond (to O)"}}}, "structure": {"cell": {"a": 5.675, "b": 9.383, "c": 4.524}, "sites": [["Sn", "2a", 0, 0.1755, 0], ["Re", "2a", 0, 0.6343, 0.0558], ["O", "2a", 0, 0.4599, 0.1705], ["O", "2a", 0, 0.6312, 0.6783], ["O", "4b", 0.2555, 0.7229, 0.1685], ["Cl", "2a", 0, 0.9629, 0.6349]], "relaxed_in": "r²SCAN+rVV10", "starting_structure": "a calculated one, made by putting other elements into a structure from the Materials Project or the Crystallography Open Database and relaxing it with the learned potential PET-OMat"}, "ground_state": {"method": "r²SCAN+rVV10", "program": "dft", "energy_above_hull_meV_per_atom": 97, "magnetic_order": "none"}, "notes_on_the_results": {"notes": ["By Löwdin's projections, Sn's valence shell holds 1.85 s and 1.23 p electrons, of which the p orbital along the axis of Vzz holds 0.50 electrons, and the two across it 0.37 each on average. These counts move charge from anions to cations, so they compare only between sites with like neighbours, and to about 0.03 electron. In our tests an imbalance of under 0.2 electron followed the gradient poorly. In a few test crystals an s electron was worth about +3.6 mm/s of shift, and a p electron −0.4."]}, "run_times": {"this_property": ["r²SCAN+rVV10 single point with electric field gradients (14 atoms, 150 k-points): 46 s on 4 vCPUs (Intel Xeon).", "r²SCAN+rVV10 single point (14 atoms, 150 k-points): 54 s on 4 vCPUs (Intel Xeon).", "Together these used 6.7 vCPU-minutes."]}}